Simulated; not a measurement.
{"what": "The passage of one Mn atom through graphene with a six-atom hole (one ring).", "series": ["Metals through graphene with a six-atom hole (one ring) (the metal changes)", "Mn through openings in graphene (the opening changes)", "Mn through sheets with a six-atom hole (one ring) (the sheet changes)"], "method": "Plane-wave PAW DFT in our DFT code, with a smooth cutoff about 480 eV, Gaussian smearing of 0.05 eV, a dipole correction and a search for lower electronic states at each minimum and top. Structures, and every value that names no other method, are from r²SCAN+rVV10 on a shifted 2×2 k-mesh, at its own lattice constant. The values of HSE06+rVV10, rev-vdW-DF2, RPBE are single points at those structures, and not their own minima or saddles. HSE06's rVV10 has our DFT code's own fitted damping. RPBE has no dispersion. Each value under energies includes the change that r²SCAN+rVV10 gave on a shifted 4×4 k-mesh. The periodic cell is neutral, with one guest, and the sheet free-standing, with no substrate, metal film or field. Energies are static, with no zero-point or thermal terms, and with collinear spin and no spin–orbit coupling.", "search": "The learned potential PET-MAD-S 1.6 proposed the structures: it dropped the atom on up to ten spots of each face (or of one, where they're alike) and put it at 16 random places in the sheet, all within 3.4 Å of the defect's middle. The minima and tops given here were then relaxed in r²SCAN+rVV10, with every atom free and the cell fixed, the tops by a climbing elastic band. The atom was also dropped into the widest channel in r²SCAN+rVV10 itself. The path is the lowest over all those hops, which may be joined through copies by symmetry. Hops that looked far lower than the highest weren't climbed. No path was tried on which the atom stays behind in place of one of the sheet's, so a lower route may exist. The landings and the path were chosen on the coarser k-mesh. In choosing the deepest minimum, one more within 0.15 eV of the lowest was also compared on the finer one.", "lab_check": "The barriers are unchecked, as we found no measured one for a metal's passage through a known opening. Against related measurements, mostly on supported sheets or bulk crystals, r²SCAN+rVV10 missed two of our marks. Taking a top under the free atom's energy plus 0.3 eV as passable, it gave 4 of 5 reported outcomes (3 of them inferred with DFT's help), but not the only one that was blocked, Au at bilayer silica. For K on graphene it gave a binding 46% (0.46 eV) stronger, and a height just over 7% lower, than those on graphite, against marks of 25% and 7%. It met our marks on 6 bond lengths in graphene's holes (1.2% off on average; 4 are EXAFS fits of N-doped carbon powders) and on adatoms' sites and magnetism (5 of 6 right, but not Co's site).", "known_errors": "The search can miss a lower path or minimum. A second one, with other random starts and twice the effort, moved 5 of 58 random cases' barriers by over 0.1 eV: one down by 0.4 eV (53%), and four up by 8 to 14%. Another learned potential led DFT to a barrier over 0.1 eV lower in 2 of 27 (by 4 to 5%), and to such a deeper minimum in 1 of 28 (by 7% of its binding). Cells about twice as large moved 10 barriers by 0.05 eV on average (1.5% of their mean, but 45% of the smallest), and their binding energies by up to 7%, though the cases that depend most on the k-mesh weren't among them. In 4 cases VASP, on the same structures, differed by up to 0.02 eV in the barrier (at most 8%) and up to 0.13 eV in the binding energy (29% of that one).", "definitions": "A minimum counts if the guest has pulled none of the sheet's atoms from its place and lies within 4.2 Å of the defect's axis, or else only where no other was found. A landing is the lowest such one that an atom dropped from that side relaxed into, which can lie within the sheet, or at which the proposed paths stopped at over 0.5 Å from the middle on that side, if the way from there has the same top. A barrier is the path's top over that landing, so it leaves out the energy to get away again afterwards. The binding energy is the free atom's and the empty sheet's, less that of the deepest minimum that counts, which needn't lie on the path. A height is over the sheet's middle plane, as that lies about the atom. The solid metal is Mn started in its antiferromagnetic γ form, which in r²SCAN+rVV10 slides to bcc.", "empty_sheet": {"cell": "C66", "unstrained_lattice_constant_A": 2.455, "faces_are_alike": true, "widest_straight_channel_radius_to_the_nuclei_A": 2.92, "buckling_A": 0.0, "cell_moment_muB": {"r²SCAN+rVV10": 0.0, "HSE06+rVV10": 0.0, "rev-vdW-DF2": 0.0, "RPBE": 0.0}, "work_function_of_the_upper_face_eV": 4.36, "about": "This is the lowest form that was found from starts near the plain cut. One whose atoms have hopped to other sites could be lower.", "largest_move_as_the_opening_relaxed_A": 0.09}, "free_atom_moment_muB": {"r²SCAN+rVV10": 5.0, "HSE06+rVV10": 5.0, "rev-vdW-DF2": 5.0, "RPBE": 5.0}, "outcome": "From above the atom relaxes as far as it does from below, so no barrier was found on the way in. What holds it back is the depth of its minimum. In r²SCAN+rVV10 the opening holds the atom 5.8 eV more tightly than the perfect sheet does, so getting away costs more than passing.", "energies": {"barrier_from_above_eV": {"r²SCAN+rVV10": 0.0}, "binding_energy_eV": {"r²SCAN+rVV10": 6.2, "HSE06+rVV10": 5.94, "rev-vdW-DF2": 6.74, "RPBE": 6.25}, "deepest_minimum_over_the_solid_metal_eV": {"r²SCAN+rVV10": -2.74}, "deepest_minimum_over_an_adatom_on_the_perfect_sheet_eV": {"r²SCAN+rVV10": -5.79, "HSE06+rVV10": -5.91, "rev-vdW-DF2": -6.54, "RPBE": -6.49}}, "agreement": {"binding_energy": "The 4 functionals span 0.80 eV (13% of r²SCAN+rVV10's value), and agree on the sign."}, "landing_from_above": {"height_A": 0.0, "nearest_neighbours_A": {"C": [1.94]}, "guest_hirshfeld_moment_muB": 4.14, "guest_bader_charge_e": 1.22, "largest_move_of_a_sheet_atom_A": 0.2, "cell_moment_muB": {"r²SCAN+rVV10": 3.0, "HSE06+rVV10": 3.0, "rev-vdW-DF2": 3.0, "RPBE": 3.0}, "work_function_of_the_upper_face_eV": 4.53}, "structures": {"about": "Cartesian positions in Å, from r²SCAN+rVV10, of the guest and of 24 of the sheet's atoms about its way.", "cell": [[14.728, 0.0, 0.0], [-7.364, 12.755, 0.0], [0.0, 0.0, 14.0]], "empty": ["C -1.22 3.55 0.00", "C 0.00 2.92 0.00", "C 2.46 -2.83 0.00", "C 3.69 -3.55 0.00", "C 2.53 -1.46 0.00", "C 2.53 1.46 0.00", "C 3.68 0.71 0.00", "C 1.22 3.55 0.00", "C 2.46 2.83 0.00", "C 3.68 -0.71 0.00", "C 4.92 -1.42 0.00", "C -3.69 -3.55 0.00", "C -4.92 -1.42 0.00", "C -3.68 0.71 0.00", "C -1.23 -4.97 0.00", "C -2.46 -2.83 0.00", "C -1.22 -3.55 0.00", "C -3.68 -0.71 0.00", "C -2.53 -1.46 0.00", "C -2.53 1.46 0.00", "C -2.46 2.83 0.00", "C 1.23 -4.97 0.00", "C 0.00 -2.92 0.00", "C 1.22 -3.55 0.00"], "landing_from_above": ["Mn 0.00 -0.96 0.01", "C -1.22 3.56 -0.01", "C 0.00 2.94 -0.01", "C 2.44 -2.82 0.01", "C 3.67 -3.54 0.01", "C 2.34 -1.42 0.01", "C 2.51 1.47 -0.01", "C 3.65 0.70 0.00", "C 1.22 3.56 -0.01", "C 2.45 2.84 -0.01", "C 3.59 -0.74 0.00", "C 4.86 -1.42 0.00", "C -3.67 -3.54 0.01", "C -4.86 -1.42 0.00", "C -3.65 0.70 0.00", "C -1.22 -4.98 0.01", "C -2.44 -2.82 0.01", "C -1.22 -3.57 0.01", "C -3.59 -0.74 0.00", "C -2.34 -1.42 0.01", "C -2.51 1.47 -0.01", "C -2.45 2.84 -0.01", "C 1.22 -4.98 0.01", "C 0.00 -2.90 0.01", "C 1.22 -3.57 0.01"]}, "run_times": ["relaxation with r²SCAN+rVV10 in our DFT code (2 atoms): 4 s on 8 vCPUs (AMD EPYC).", "starting structures, relaxed by the learned potential PET-MAD-S 1.6 (66 atoms): 50 s on 4 vCPUs (AMD EPYC).", "r²SCAN+rVV10 relaxations in our DFT code, with searches for lower electronic states, 25 runs (66 to 67 atoms): 136 to 814 s each on 16 vCPUs (AMD EPYC, Intel Xeon).", "a search for resting places and paths, by the learned potential PET-MAD-S 1.6 (67 atoms): 171 s on 8 vCPUs (AMD EPYC).", "single points in our DFT code, with searches for lower electronic states, by r²SCAN+rVV10, rev-vdW-DF2, RPBE, 4 runs (1 to 67 atoms): 38 to 1,173 s each on 16 vCPUs (AMD EPYC, Intel Xeon, Intel Xeon 6975P-C).", "HSE06+rVV10 single point in our DFT code, started from r²SCAN+rVV10's, with searches for lower electronic states, 3 runs (1 to 67 atoms): 14 to 32 s each on one H200.", "r²SCAN+rVV10 relaxation of the solid metal in our DFT code (2 atoms): 13 s on 8 vCPUs (AMD EPYC)."]}